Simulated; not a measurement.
{"formula": "CsSc(SeO3)2", "space_group": "Pnma", "property": "each d shell's own U and V, and the gap and moments with them", "method": {"name": "linear response for U and V in r²SCAN, starting from the crystal as relaxed in r²SCAN", "program": "dft", "settings": {"element": "Sc"}, "run_in": "r²SCAN+U+V", "as_run": ["The DFT code calculated U and V by linear response in r²SCAN, without spin and with no atom moved, and repeated that until they were self-consistent."], "by_quantity": ["band gap: r²SCAN with its own U and V"], "in_general": "U, the repulsion within a d shell, and V, that with the ligands' p shells, come from their occupations' response to shifted levels, self-consistently in r²SCAN, on the ground state's structure and magnetic order. A U belongs to its functional and orbitals, here the 2+ ions'. Gaps missed measured ones by 0.4 eV on average in chlorides, bromides and chalcogenides, and 1 in oxides. MnF₂'s is over 3 eV too narrow. The DFT code calculates the states, their responses and each U and V. Our own scripts take means, gaps and orbitals' shares from its outputs, and the middle of any V that it gives only as a range.", "caveats": ["U and V are calculated, but the orbitals on which they act were chosen here partly for giving gaps nearer to some measured ones, perhaps including this crystal's."]}, "notes": ["The DFT code calculated U and V by linear response in r²SCAN, without spin and with no atom moved, and repeated that until they were self-consistent."], "structure": {"cell": {"a": 17.629, "b": 5.629, "c": 7.015}, "sites": [["Cs", "4c", 0.1064, 0.25, 0.1299], ["Sc", "4c", 0.3705, 0.25, 0.1465], ["Se", "4c", 0.0314, 0.25, 0.6091], ["Se", "4c", 0.2505, 0.25, 0.5844], ["O", "4c", 0.315, 0.25, 0.405], ["O", "4c", 0.4348, 0.25, 0.8848], ["O", "8d", 0.0524, 0.0139, 0.7518], ["O", "8d", 0.1953, 0.0164, 0.5209]], "relaxed_in": "r²SCAN", "starting_structure": "a measured one from the Crystallography Open Database"}, "values": {"mean_U_by_linear_response_in_r²SCAN_in_eV": 5.19, "mean_V_to_the_ligands_by_linear_response_in_r²SCAN_in_eV": 1.34, "band_gap_by_r²SCAN+U+V_in_eV": 5.1, "band_gap_by_r²SCAN+U_with_its_own_U_and_no_V_in_eV": 5.1, "largest_moment_of_an_atom_by_r²SCAN+U+V_in_μB": 0}, "notes_on_the_results": {"notes": ["U: Sc 5.19 eV. V: Sc–O 1.67 eV at 2.06 Å and 1.17 eV at 2.16 Å, with 1.18 to 1.41 eV at lengths between.", "Raising the d levels of one Sc atom drives electrons out of its shell at 0.151 per eV with the potential held, and at 0.0925 once the other electrons have responded. U is roughly the difference of those two rates' reciprocals.", "Occupations of the natural d orbitals, out of 1: Sc, 0.98 electrons, 0.16 × 2, 0.06 × 3 of each spin.", "Band gap: U and V give 5.10 eV, the same U alone gives 5.10 eV, and plain r²SCAN gives 4.76 eV.", "Within 0.3 eV of the k-mesh's band edges, the valence band is 76% O p and 11% Se p, and the conduction band 46% Se p, 18% O p, 12% Sc d and 24% other orbitals. Here d is counted on the 2+ ions' orbitals, and the other orbitals are all the rest, such as s bands and the other cations' empty shells."]}, "run_times": {"this_calculation": ["r²SCAN+U+V self-consistent Hubbard parameters by DFPT with ground states and bands (40 atoms, 4 k-points, 4-point q-mesh): 11 min on 32 vCPUs (AMD EPYC)."]}}